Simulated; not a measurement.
{"formula": "PtF4", "space_group": "Fdd2", "property": "point defect", "of": {"defect": "Tm on Pt's site"}, "method": {"name": "r²SCAN supercell at one k-point, searched from several starting structures in PBEsol, relaxed in VASP, given its energies by single points in our DFT code, corrected for its size, and set against HSE06's band edges, with the 4f electrons of Tm held in the core, as many as Tm³⁺ has", "program": "VASP 6.6.1 for the supercells' structures, with our DFT code for their energies, our DFT code for the band edges and the permittivity, and pydefect 0.10.1 for the correction", "known_error": "This sort of defect wasn't checked systematically, but donors' levels deeper than 0.1 eV were 0.4 eV from measured ones on average, and anion vacancies' 0.6 eV; any level at which the 4f shell of Tm gains or loses an electron is missing, and so is any charge that needs one, and localised holes were up to 0.8 eV too deep; formation energies were 0.5 eV off for Schottky and Frenkel pairs, nearly all in halides, and a like calculation of neutral oxygen vacancies was 0.8 eV off. All those tests but the oxygen vacancies' had VASP's energies for the supercells, and not our DFT code's. The cells weren't relaxed again in our DFT code, which would usually change the energies only slightly. A capture's relaxation and emission peak are more sensitive to that."}, "notes": ["Charges from +1 to −1 were calculated, in a supercell of 60 atoms whose images lie 9.6 Å apart. There, at one mean-value k-point, away from Γ, VASP relaxed eight defect structures with PBEsol, and then, with r²SCAN, the best at each charge that the defect held. A relaxation stops, often at its first step in the second functional, once it is predicted to gain under 4 meV more in the first or 8 meV in the second, and that gain is counted. One that runs out of steps may have up to 50 meV left. The size correction (after Kumagai and Oba) uses a static permittivity of 3.4 to 5.0 by axis.", "The 4f electrons of Tm are held in the core, so any band edge, level or trapping that they would bring is left out.", "F₂ is taken as no richer than at 1000 K and 1 bar, and all else is at 0 K.", "Only the nearest neighbours are listed, so longer bonds may be left out. In such a compound of Pt, HSE06's gap may be too wide as well as too narrow, and the levels' depths err with it. The edges' error also passes into the formation energies of charged states, and of those with a shallow or localised carrier.", "The remaining notes are on the crystal's structure and ground state.", "In our tests on compounds of Rh, Ir, Pd, Pt or Au with oxygen or a halogen, the gap in r²SCAN was typically 30 to 50% narrower than HSE06's, which may itself be too wide.", "With spin–orbit coupling a gap in r²SCAN is usually too narrow, so it needn't be nearer the real one than the gap without."], "values": {"host_band_gap_eV": 3.43, "stable_charges": [0, -1], "further_charges_may_be_stable": true, "transition_levels": [{"charges": "0/-1", "above_valence_band_eV": 1.47, "below_conduction_band_eV": 1.96, "kind": "hole localised at the defect"}], "formation_energy_with_fermi_level_at_valence_band_top_eV": {"0": 2.48, "-1": 3.95}, "formation_energy_with_fermi_level_in_mid_gap_eV": 2.24, "growth_for_these_energies": {"favours_the_defect": "most", "chemical_potentials_from_elements_at_0_K_eV": {"Tm": -15.43, "Pt": -2.84}, "in_equilibrium_with": ["F₂ gas at 1000 K and 1 bar", "solid TmPtF₇ (structure by analogy)"]}, "unpaired_electrons_outside_4f_shells": {"0": 1, "-1": 0}, "capture_of_a_carrier": {"charge_before": 0, "captures": "electron", "zero_phonon_line_eV": 1.96, "relaxation_energy_eV": 0.82, "mean_phonon_energy_meV": 33, "huang_rhys_factor": 25.0, "classical_barrier_to_nonradiative_capture_eV": 0.39, "emission_peak_if_radiative_eV": 1.14, "emission_width_at_300_K_eV": 0.52}}, "structure": {"cell": {"a": 9.289, "b": 9.564, "c": 5.739}, "sites": [["Pt", "8a", 0, 0, 0], ["F", "16b", 0.1181, 0.0858, 0.7768], ["F", "16b", 0.1199, 0.0878, 0.2601]], "relaxed_in": "r²SCAN", "starting_structure": "a measured one from the Crystallography Open Database"}, "ground_state": {"method": "r²SCAN", "program": "our DFT code", "energy_above_hull_meV_per_atom": 0, "magnetic_order": "none"}, "notes_on_the_results": {"notes": ["Aligned by the mean electrostatic potential, HSE06's valence-band top lies 1.12 eV below r²SCAN's, and its conduction-band bottom 0.56 eV above r²SCAN's, whose gap is 1.75 eV with the supercell's settings. These values leave out spin–orbit coupling, which narrows the ground state's gap by 0.13 eV. Unless it is said below, a deep level stays put while those edges move, so its depth changes by that edge's shift.", "The formation energies and levels are from single points in our DFT code with r²SCAN, at the same k-point, on the structures that VASP relaxed: the perfect cell's and the defect's at charges of +1, 0 and −1, and also as the trapped hole distorts it. The elements' energies are our DFT code's too, as the chemical potentials are. The structures, the spins, the orbitals that decide which states count and the relaxation that follows a capture are VASP's. So are r²SCAN's own gap and band edges above, and the energy by which the perfect crystal traps a carrier, which therefore compares only roughly with the energies here. Our DFT code holds the 4f electrons of Tm in the core too, with an f projector that was set by agreement with VASP.", "At the level (0/−1) the hole is localised on a single F (one with 1 Tm neighbour). Its energy is taken from the orbital that it empties, in the distorted cell with that orbital filled, since r²SCAN would spread it out, and moves with the valence-band top from r²SCAN to HSE06. It isn't known whether the defect can turn positive, since no starting structure put a second hole into the first one's distortion.", "At a charge of −1, it has 6 F at 1.98 to 2.32 Å, where Pt had 6 F at 1.88 to 2.04 Å, and lies 0.4 Å off the site. At a charge of 0 the defect has the localised hole. 85% of its orbital is on one F. The F's bond to Tm, of 1.98 Å, lengthens by 0.24 Å.", "At a charge of 0 the defect can capture an electron from the conduction-band bottom, which frees 1.96 eV. The atoms then move, by 6.2 amu^½ Å in mass-weighted distance, and give 0.82 eV to phonons, so the emission peaks at 1.14 eV. Of that relaxation, 0.13 eV is the correction for the cell's size, mostly for the ions' polarisation beyond it. The motion and its forces are only those within the cell. By the forces that set off that motion, the phonons' mean energy is 33 meV, and so the Huang–Rhys factor is 25. That makes the band 0.39 eV wide at half its height in the cold, and 0.52 eV at 300 K. The two states' parabolas cross 0.39 eV up, which is the classical barrier to capture without light. Any error in HSE06's gap passes into these energies. Stiff modes rule the phonons' mean energy, so the Huang–Rhys factor is a lower bound. This isn't the light of a transition within Tm's own d or f shells, which wasn't calculated. The electron is taken from its band's edge, though by this method it first traps itself in this crystal, by 0.37 eV, which would lower the zero-phonon line by as much. In our tests in GaN, this method's emission peaks were 0.15 to 0.9 eV too low."]}, "run_times": {"this_property": ["Our DFT code, r²SCAN single point, 2 runs: 7 s (10 atoms, 72 k-points) and 25 s (60 atoms, 1 k-point) on 4 vCPUs.", "Our DFT code, r²SCAN single point, 4 runs (60 atoms, 1 k-point): from 31 s to 72 s (both of those: charged cell) on 16 vCPUs (Intel Xeon), summing to 3.3 min.", "Our DFT code, HSE06 single point with band energies (10 atoms, 105 k-points, bands at 3 k-points): 53 s on 16 vCPUs (AMD EPYC).", "Our DFT code, r²SCAN single point with band energies, 2 runs (10 atoms, 189 k-points): 26 s (bands at 4 k-points) and 37 s (bands at 16 k-points) on 4 vCPUs (Intel Xeon).", "Our DFT code, r²SCAN DFPT Γ-point phonons, permittivity and Born charges with their ground state (10 atoms, 5×5×5 k-mesh, further k-points of its own for the field's response): 24 s on 16 vCPUs (AMD EPYC).", "pydefect, finite-size charge corrections, 17 runs: 2 to 4 s each on 4 vCPUs, summing to 54 s.", "Its runs, timed or not, include those on the perfect crystal, and any on an element, but not those behind its hull of competing phases."]}}